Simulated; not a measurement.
{"formula": "C15H12AuNO2", "space_group": "P-1", "property": "refractive index and optical absorption", "method": {"name": "r²SCAN+rVV10 by independent particles, moved to HSE06's gap, without excitons, local fields, phonons or spin–orbit coupling", "program": "dft", "known_error": "In our tests on three crystals of molecules or rare-gas atoms the refractive index was 6 to 9% too high, partly because their relaxed cells are denser than the measured ones."}, "notes": ["Local fields, which are strong in a molecule or a molecular ion, would lower the index most along its bonds, and can halve the birefringence, though they hardly changed a carbonate's. If p, d or f levels of Au form a band edge, spin–orbit coupling mixes them, which can brighten a weak or forbidden transition, though not one that parity forbids, and can shrink the spread between polarisations.", "The onsets rest on HSE06's gap, which is too narrow in such crystals, and leave out excitons, which lower a real edge and so take back much of that error, or reverse it. In our two tests, that gap lay 0.3 and 0.4 eV above the measured edge of absorption.", "Coordinates of k are in the reciprocal axes of the conventional cell.", "The remaining notes are on the crystal's structure and ground state.", "In a crystal of molecules, the gap in r²SCAN+rVV10 was typically 35 to 45% narrower than by G₀W₀ in our tests."], "caution": "Some of these results are doubtful; see the notes after them.", "values": {"refractive_index_at_long_wavelengths": 1.9, "electronic_permittivity": 3.6, "refractive_index_at_589_nm": 1.98, "refractive_index_at_589_nm_by_polarisation": {"nearly perpendicular to the ac plane": 1.69, "at 32° from a": 1.93, "at 34° from c": 2.28}, "birefringence_at_long_wavelengths": 0.502, "birefringence_at_589_nm": 0.586, "abbe_number": 13, "onset_of_direct_absorption_at_1_per_μm_eV": 3.25, "onset_above_band_gap_eV": 0.0, "onset_of_direct_absorption_at_10_per_μm_eV": 3.82, "direct_absorption_at_589_nm_per_μm": 0, "efficiency_of_an_ideal_solar_cell_0.5_μm_thick_by_direct_absorption_percent": 2.5}, "structure": {"cell": {"a": 5.975, "b": 6.816, "c": 15.655, "alpha": 97.02, "beta": 92.99, "gamma": 89.79}, "sites": [["N", "2i", 0.063, 0.2657, 0.3949], ["H", "2i", 0.1179, 0.186, 0.7484], ["H", "2i", 0.0742, 0.7945, 0.3926], ["H", "2i", 0.1347, 0.323, 0.2368], ["H", "2i", 0.1368, 0.7594, 0.8893], ["H", "2i", 0.2185, 0.0746, 0.0041], ["H", "2i", 0.2292, 0.3343, 0.0384], ["H", "2i", 0.3414, 0.8744, 0.5958], ["H", "2i", 0.3489, 0.4516, 0.7344], ["H", "2i", 0.3896, 0.0416, 0.2787], ["H", "2i", 0.4518, 0.2192, 0.9788], ["H", "2i", 0.4612, 0.5763, 0.1257], ["H", "2i", 0.5067, 0.9031, 0.8672], ["Au", "2i", 0.4212, 0.3203, 0.5488], ["C", "2i", 0.029, 0.7385, 0.7556], ["C", "2i", 0.0555, 0.7192, 0.0931], ["C", "2i", 0.0508, 0.7561, 0.2552], ["C", "2i", 0.0903, 0.7718, 0.6737], ["C", "2i", 0.1591, 0.6981, 0.1792], ["C", "2i", 0.1616, 0.7443, 0.3348], ["C", "2i", 0.1806, 0.7851, 0.8252], ["C", "2i", 0.2012, 0.292, 0.4503], ["C", "2i", 0.2725, 0.218, 0.988], ["C", "2i", 0.2997, 0.8489, 0.6602], ["C", "2i", 0.3762, 0.6224, 0.1843], ["C", "2i", 0.3894, 0.864, 0.8126], ["C", "2i", 0.3822, 0.6726, 0.3416], ["C", "2i", 0.4488, 0.8951, 0.7306], ["C", "2i", 0.4829, 0.608, 0.2639], ["O", "2i", 0.1662, 0.2542, 0.9068], ["O", "2i", 0.1605, 0.7146, 0.0281]], "relaxed_in": "r²SCAN+rVV10", "starting_structure": "a measured one from the Crystallography Open Database"}, "ground_state": {"method": "r²SCAN+rVV10", "program": "dft", "energy_above_hull_meV_per_atom": 263, "magnetic_order": "none"}, "notes_on_the_results": {"notes": ["Every transition is moved up by 0.68 eV, which makes the least direct gap 3.25 eV, as in HSE06. That is also its band gap.", "The transition across r²SCAN+rVV10's least direct gap, at the zone-boundary point k = (0, 0, 0.5), is weak: its Kane energy 2|p|²/m is 0.67 eV, as a mean over polarisations. The first transition at that point whose mean Kane energy is 1 eV or more lies 0.55 eV higher.", "Some polarisation reaches 1 per μm at 3.25 eV, and at 3.79 eV all of them do, a spread of 0.54 eV. The first polarisation lies at 33° from b and the last at 52° from b, 84° apart.", "Up to 10 eV, the mean ε₂, smoothed by 0.1 eV, has peaks of 3.8 at 4.3 eV, 3.8 at 4.9 eV, 4.3 at 5.9 eV and 1.9 at 7.7 eV.", "Spin–orbit coupling, which is left out, narrows the least direct gap by 0.08 eV, and may move the onsets by as much.", "The remaining notes are on the crystal's structure and ground state.", "Its volume ends 6% smaller than in the measured structure from which it began. The calculation leaves out thermal and zero-point expansion."]}, "run_times": {"this_property": ["HSE06 single point with band energies (62 atoms, 16 k-points, bands at 4 k-points): 63 s on 32 vCPUs (Intel Xeon).", "r²SCAN+rVV10 single point with independent-particle optics (62 atoms, 32 k-points, 16-point k-mesh for the optics, 260 bands, k·p interpolation between the k-points): 2.2 min on 16 vCPUs (Intel Xeon).", "r²SCAN+rVV10 single point with independent-particle optics (62 atoms, 32 k-points, 1 k-point for the optics, 88 empty bands): 1.7 min on 16 vCPUs (Intel Xeon).", "Together these used 97 vCPU-minutes."]}}